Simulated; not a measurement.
{"formula": "EuCoGeN", "space_group": "P4/nmm", "property": "magnetic ground state among collinear orders", "method": {"name": "r²SCAN", "program": "dft", "known_error": "On compounds whose moments are Eu's in our tests, it told rightly whether a magnet has a net moment or is an antiferromagnet in 40 of 65, gave a net moment to 25 of the 51 antiferromagnets, and gave moments to all 6 that have no magnetic order. Its competing phases and elements may have used any of our builds. Put on one zero, their energies agreed within 0.13 meV per atom in nine of ten, but about one magnetic run in fifty ended in another state."}, "notes": ["The moments are spins alone, and a site's is that within a sphere whose radius is about 0.4 of its atom's shortest bond.", "r²SCAN puts Eu's filled 4f levels too high, which narrows the gap of a compound of divalent Eu or closes it, and its volume can be 5% too small. It also binds trivalent Eu too weakly, by about 0.6 eV for each Eu atom beyond its usual error, in our test against measurement.", "r²SCAN can choose the wrong magnetic order in a metal."], "caution": "Some of these results are doubtful; see the notes after them.", "structure": {"origin_choice": 2, "cell": {"a": 3.749, "c": 8.619}, "sites": [["Eu", "2c", 0.25, 0.25, 0.3532], ["Co", "2a", 0.75, 0.25, 0], ["Ge", "2c", 0.25, 0.25, 0.8469], ["N", "2c", 0.25, 0.25, 0.6299]], "relaxed_in": "r²SCAN", "starting_structure": "a guess, made by putting other elements into another crystal's structure, and relaxing or resizing it with learned potentials"}, "values": {"magnetic_order": "antiferromagnetic", "kind_of_order_is_decided_in_this_method": false, "net_moment_μB_per_formula_unit": 0.0, "site_moments_μB": {"Eu": [6.4, -6.4], "N": [0.14, -0.14]}, "list_of_orders": [{"order": "parallel spins (0.4 μB on Co)", "energy_meV_per_magnetic_atom": 0}, {"order": "the ground state's order (spins opposed in none of the Eu–Eu pairs at 3.66 Å and all at 6.67 Å)", "energy_meV_per_magnetic_atom": 1.0}, {"order": "spins opposed in none of the Co–Co pairs at 2.65 Å, half of the Eu–Eu pairs at 3.66 Å, all at 6.67 Å and none of the Co–Eu pairs at 5.90 Å (0.2 μB on Co)", "energy_meV_per_magnetic_atom": 17.8}, {"order": "spins opposed in all of the Co–Co pairs at 2.65 Å, all of the Eu–Eu pairs at 3.66 Å, all at 6.67 Å and half of the Co–Eu pairs at 5.90 Å (0.3 μB on Co)", "energy_meV_per_magnetic_atom": 34}]}, "ground_state": {"method": "r²SCAN", "program": "dft", "energy_above_hull_meV_per_atom": 0}, "notes_on_the_results": {"notes": ["By their coarse meshes of k-points, the list's energies can be several meV off.", "Its Eu has a moment of about 6 μB, which marks it as trivalent, or nearly so. The real trivalent ion has no moment in its ground state, since its orbital moment, which is left out here, cancels its spin. r²SCAN also puts its one empty majority-spin 4f level at or just above the Fermi level, which closes any real gap or makes it far too narrow.", "The magnetic order is undecided, since the lowest states are too close to rank with confidence. One of them has a net moment of 7.0 μB per formula unit, and the values are for another. Spins are parallel out to 6.45 Å, and opposed in all of the Eu–Eu pairs at 6.64 Å and in none at 7.50 Å. The spins form (001) layers 2.5 to 6.1 Å apart, two up and two down. The pairs that N bridges at over 140° are Eu–N–Eu at 5.30 Å (174°), all parallel.", "This is the lowest state found from 13 collinear starts. The list's distances and energies, per Eu, are from rougher runs with fewer k-points, on the structure relaxed from parallel spins. With the two compared states relaxed and with the full k-points, this state lies 0.8 meV per Eu below parallel spins. The list leaves out further states, from +24 up."]}}